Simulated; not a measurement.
{"formula": "Ni2InSeS2", "space_group": "Cc", "property": "effective masses", "method": {"name": "r²SCAN without spin–orbit coupling or phonons, as the bare bands' conductivity masses, averaged over each edge's carriers at 300 K", "program": "The DFT code and BoltzTraP2 26.3.1", "known_error": "Our tests don't cover masses that fail their checks, or that are from a gap under 0.1 eV."}, "notes": ["Carrier masses, by BoltzTraP2 on the DFT code's bands in r²SCAN without spin–orbit coupling, whose gap is 0.09 eV. They are averaged over the carriers in all of a band edge's valleys at 300 K, with one relaxation time. Below, k is in the reciprocal axes of the conventional cell. The figures in these notes are only a guide, and aren't given as values.", "The remaining notes are on the crystal's structure and ground state.", "r²SCAN's large moments can open a gap in a chalcogenide or pnictide of Fe, Co or Ni that is really a metal, as FeSe is, though a real gap may also be over twice as wide.", "r²SCAN can choose the wrong magnetic order, or give one to a crystal that really has none."], "caution": "Some of these results are doubtful; see the notes after them.", "structure": {"cell": {"a": 6.683, "b": 11.584, "c": 6.551, "beta": 106.7}, "sites": [["Ni", "4a", 0, 0.0901, 0], ["Ni", "4a", 0.0003, 0.2535, 0.4513], ["In", "4a", 0.497, 0.0911, 0.4771], ["Se", "4a", 0.4012, 0.4114, 0.1204], ["S", "4a", 0.3527, 0.0966, 0.0764], ["S", "4a", 0.3421, 0.2629, 0.6039]], "relaxed_in": "r²SCAN", "starting_structure": "a calculated one from the Open Quantum Materials Database"}, "values": {"electron_mass_mₑ": null, "hole_mass_mₑ": null}, "ground_state": {"method": "r²SCAN", "program": "dft", "energy_above_hull_meV_per_atom": 88, "magnetic_order": "antiferromagnetic"}, "notes_on_the_results": {"notes": ["Electrons, whose edge lies at a point near k = (0.31, 0.51, −0.15): 1.45 mₑ along b, 1.96 at 2° from a and 3.62 at 2° from the normal to the ab plane, with a harmonic mean of 2.03. Their band comes within 0.02 eV of that edge at a point near k = (0.32, 0.49, −0.15). Their density-of-states mass, with all bands and valleys, is 4.10 mₑ. At the edge's own wavevector, the next band of its spin lies 0.45 eV higher. Among the states within 0.1 eV of the edge, that vertical distance falls to about 0.18 eV.", "Holes, whose edge lies at the zone-boundary point k = (0, 1, 0): 0.54 mₑ at 9° from [101], 1.29 along b and 1.91 at 8° from [10−1], with a harmonic mean of 0.96. Their density-of-states mass, with all bands and valleys, is 1.01 mₑ. At the edge's own wavevector, the next band of its spin lies 0.33 eV lower. Among the states within 0.1 eV of the edge, that vertical distance falls to about 0.18 eV.", "With a gap under 0.1 eV the masses are unsure, since a slight error in the levels could close it, or change a light mass greatly.", "The remaining notes are on the crystal's structure and ground state.", "Against the structure on which the magnetic orders were first compared, the lowest one's relaxation strains the crystal by up to 1.5% and shifts atoms by up to 0.15 Å."]}, "run_times": {"this_property": ["r²SCAN single point with band energies, 6 runs (12 atoms, 420 k-points, spin-polarised): from 78 s (bands at 1 k-point) to 2.4 min (bands at 320 k-points) on 16 vCPUs (AMD EPYC), summing to 12 min.", "BoltzTraP2, band interpolation and Boltzmann transport (12 atoms, 12 bands, 641 irreducible k-points): 21 s on 4 vCPUs (AMD EPYC).", "Together these used 3.1 vCPU-hours."]}}